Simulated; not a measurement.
{"what": "The passage of one Ca atom through hexagonal bilayer SiO₂ with no defect.", "series": ["Metals through hexagonal bilayer SiO₂ with no defect (the metal changes)", "Ca through openings in hexagonal bilayer SiO₂ (the opening changes)", "Ca through sheets with no defect (the sheet changes)"], "method": "Plane-wave PAW DFT in our DFT code, with a smooth cutoff about 540 eV, Gaussian smearing of 0.01 eV, a dipole correction and a search for lower electronic states at each minimum and top. Structures, and every value that names no other method, are from r²SCAN+rVV10 on Γ alone, at its own lattice constant. The values of HSE06+rVV10, rev-vdW-DF2, RPBE are single points at those structures, and not their own minima or saddles. HSE06's rVV10 has our DFT code's own fitted damping. RPBE has no dispersion. The periodic cell is neutral, with one guest, and the sheet free-standing, with no substrate, metal film or field. Energies are static, with no zero-point or thermal terms, and with collinear spin and no spin–orbit coupling.", "search": "The learned potential PET-MAD-S 1.6 proposed the structures: it dropped the atom on up to ten spots of each face (or of one, where they're alike) and put it at 16 random places in the sheet, all within 3.2 Å of the cell's middle, and relaxed 7 ways through, of which 1 had its minima relaxed in DFT. The minima and tops given here were then relaxed in r²SCAN+rVV10, with every atom free and the cell fixed, the tops by a climbing elastic band. The atom was also dropped on any of the usual sites that those lacked in r²SCAN+rVV10 itself. The path is the lowest over all those hops, which may be joined through copies by symmetry. Hops that looked far lower than the highest weren't climbed. No path was tried on which the atom stays behind in place of one of the sheet's, so a lower route may exist.", "lab_check": "The barriers are unchecked, as we found no measured one for a metal's passage through a known opening. Against related measurements, mostly on supported sheets or bulk crystals, r²SCAN+rVV10 missed two of our marks. Taking a top under the free atom's energy plus 0.3 eV as passable, it gave 4 of 5 reported outcomes (3 of them inferred with DFT's help), but not the only one that was blocked, Au at bilayer silica. For K on graphene it gave a binding 46% (0.46 eV) stronger, and a height just over 7% lower, than those on graphite, against marks of 25% and 7%. It met our marks on 6 bond lengths in graphene's holes (1.2% off on average; 4 are EXAFS fits of N-doped carbon powders) and on adatoms' sites and magnetism (5 of 6 right, but not Co's site).", "known_errors": "The search can miss a lower path or minimum. A second one, with other random starts and twice the effort, moved 5 of 58 random cases' barriers by over 0.1 eV: one down by 0.4 eV (53%), and four up by 8 to 14%. Another learned potential led DFT to a barrier over 0.1 eV lower in 2 of 27 (by 4 to 5%), and to such a deeper minimum in 1 of 28 (by 7% of its binding). Cells about twice as large moved 10 barriers by 0.05 eV on average (1.5% of their mean, but 45% of the smallest), and their binding energies by up to 7%, though the cases that depend most on the k-mesh weren't among them. In 4 cases VASP, on the same structures, differed by up to 0.02 eV in the barrier (at most 8%) and up to 0.13 eV in the binding energy (29% of that one).", "definitions": "A minimum counts if the guest has pulled none of the sheet's atoms from its place, or else only where no other was found. A landing is the lowest such one that an atom dropped from that side relaxed into, which can lie within the sheet, or at which the proposed paths stopped at over 2.6 Å from the middle on that side, if the way from there has the same top. A barrier is the path's top over that landing, so it leaves out the energy to get away again afterwards. The binding energy is the free atom's and the empty sheet's, less that of the deepest minimum that counts, which needn't lie on the path. A height is over the sheet's middle plane, as that lies about the atom. The solid metal is fcc Ca.", "empty_sheet": {"cell": "Si28O56", "unstrained_lattice_constant_A": 5.262, "faces_are_alike": true, "widest_straight_channel_radius_to_the_nuclei_A": 2.62, "cell_moment_muB": {"r²SCAN+rVV10": 0.0, "HSE06+rVV10": 0.0, "rev-vdW-DF2": 0.0, "RPBE": 0.0}, "highest_filled_and_lowest_empty_level_from_the_upper_vacuum_eV": {"r²SCAN+rVV10": [-8.43, -2.34], "HSE06+rVV10": [-9.31, -2.25]}}, "free_atom_moment_muB": {"r²SCAN+rVV10": 0.0, "HSE06+rVV10": 0.0, "rev-vdW-DF2": 0.0, "RPBE": 0.0}, "energies": {"barrier_from_above_eV": {"r²SCAN+rVV10": 1.6, "HSE06+rVV10": 1.57, "rev-vdW-DF2": 1.53, "RPBE": 1.74}, "binding_energy_eV": {"r²SCAN+rVV10": 0.43, "HSE06+rVV10": 0.01, "rev-vdW-DF2": 0.45, "RPBE": -0.53}, "top_over_the_free_atom_eV": {"r²SCAN+rVV10": 1.16, "HSE06+rVV10": 1.56, "rev-vdW-DF2": 1.08, "RPBE": 2.27}, "deepest_minimum_over_the_solid_metal_eV": {"r²SCAN+rVV10": 1.8}, "top_over_the_solid_metal_eV": {"r²SCAN+rVV10": 3.4}}, "agreement": {"barrier_from_above": "The 4 functionals span 0.21 eV (13% of r²SCAN+rVV10's value), and agree on the sign.", "binding_energy": "The 4 functionals span 0.98 eV (228% of r²SCAN+rVV10's value), and differ in sign.", "top_over_the_free_atom": "The 4 functionals span 1.19 eV (103% of r²SCAN+rVV10's value), and agree on the sign."}, "rates": {"about": "log₁₀ of the passages a second of an atom at the upper landing, by Arrhenius's law with an assumed, and not calculated, attempt frequency of 10¹³ per second. It leaves out getting away on the far side, and the atom's leaving by easier ways.", "at_100_C": {"r²SCAN+rVV10": -8.6, "HSE06+rVV10": -8.2, "rev-vdW-DF2": -7.7, "RPBE": -10.5, "spread_in_decades": 2.8}, "at_400_C": {"r²SCAN+rVV10": 1.0, "HSE06+rVV10": 1.2, "rev-vdW-DF2": 1.5, "RPBE": 0.0, "spread_in_decades": 1.6}}, "landing_from_above": {"height_A": 2.83, "nearest_neighbours_A": {"O": [2.63, 2.63, 2.63, 2.63, 2.63, 2.63], "Si": [3.29, 3.29, 3.29, 3.29, 3.29, 3.29]}, "guest_hirshfeld_moment_muB": 0.25, "guest_bader_charge_e": 0.82, "largest_move_of_a_sheet_atom_A": 0.1, "cell_moment_muB": {"r²SCAN+rVV10": 0.0, "HSE06+rVV10": 0.0, "rev-vdW-DF2": 0.0, "RPBE": 0.0}, "highest_filled_and_lowest_empty_level_from_the_upper_vacuum_eV": {"r²SCAN+rVV10": [-2.99, -2.35], "HSE06+rVV10": [-3.06, -2.22]}}, "top_of_the_path": {"height_A": 0.0, "nearest_neighbours_A": {"O": [2.87, 2.87, 2.87, 2.88, 2.88, 2.88], "Si": [3.44, 3.44, 3.44, 3.44, 3.44, 3.44]}, "guest_hirshfeld_moment_muB": 0.34, "guest_bader_charge_e": 1.08, "largest_move_of_a_sheet_atom_A": 0.17, "cell_moment_muB": {"r²SCAN+rVV10": 0.0, "HSE06+rVV10": 0.0, "rev-vdW-DF2": 0.0, "RPBE": 0.0}, "highest_filled_and_lowest_empty_level_from_the_upper_vacuum_eV": {"r²SCAN+rVV10": [-2.73, -2.27], "HSE06+rVV10": [-3.06, -1.95]}, "energy_of_bending_the_sheet_alone_eV": 0.46}, "path": {"about": "From above to below, in r²SCAN+rVV10. Energies count from the landing from above, and the images' include the smearing's entropy.", "steps": [{"minimum_eV": 0.0, "height_A": 2.83, "nearest_neighbours_A": {"O": [2.63, 2.63, 2.63, 2.63, 2.63, 2.63], "Si": [3.29, 3.29, 3.29, 3.29, 3.29, 3.29]}}, {"hop": "climbed", "top_eV": 1.6, "images_height_A": [2.83, 2.17, 1.46, 0.76, 0.0, -0.74, -1.44, -2.15, -2.83], "images_eV": [0.0, 0.38, 1.13, 1.53, 1.6, 1.53, 1.16, 0.4, 0.0], "images_cell_moment_muB": [0.0, 0.0, 0.0, 0.0, 0.0, 0.0, 0.0, 0.0, 0.0]}, {"minimum_eV": 0.0, "height_A": -2.83, "nearest_neighbours_A": {"O": [2.63, 2.63, 2.63, 2.63, 2.63, 2.63], "Si": [3.29, 3.29, 3.29, 3.29, 3.29, 3.29]}}]}, "structures": {"about": "Cartesian positions in Å, from r²SCAN+rVV10, of the guest and of 24 of the sheet's atoms about its way.", "cell": [[13.155, 4.557, 0.0], [-10.524, 9.114, 0.0], [0.0, 0.0, 18.0]], "empty": ["Si 0.00 3.04 1.61", "O 0.00 3.04 0.00", "Si 0.00 3.04 -1.61", "Si 2.63 1.52 1.61", "O 2.63 1.52 0.00", "Si 2.63 1.52 -1.61", "O 1.32 2.29 2.15", "O 1.31 2.26 -2.15", "O 2.62 0.00 2.15", "O 2.65 0.00 -2.15", "O -1.31 2.27 2.15", "O -1.32 2.29 -2.15", "Si 0.00 -3.04 1.61", "O 0.00 -3.04 0.00", "Si 0.00 -3.04 -1.61", "O -1.31 -2.27 2.15", "O -1.32 -2.29 -2.15", "O -2.64 0.00 2.15", "O -2.62 0.00 -2.15", "Si 2.63 -1.52 1.61", "O 2.63 -1.52 0.00", "Si 2.63 -1.52 -1.61", "O 1.32 -2.29 2.15", "O 1.31 -2.26 -2.15"], "landing_from_above": ["Ca 0.00 0.00 2.83", "Si 0.00 3.05 1.59", "O 0.00 3.08 -0.01", "Si 0.00 3.04 -1.63", "Si 2.64 1.52 1.59", "O 2.67 1.54 -0.01", "Si 2.64 1.52 -1.63", "O 1.28 2.20 2.17", "O 1.33 2.31 -2.15", "O 2.55 0.00 2.17", "O 2.61 0.00 -2.15", "O -1.27 2.21 2.17", "O -1.31 2.26 -2.15", "Si 0.00 -3.05 1.59", "O 0.00 -3.08 -0.01", "Si 0.00 -3.04 -1.63", "O -1.28 -2.21 2.17", "O -1.31 -2.26 -2.15", "O -2.54 0.00 2.17", "O -2.66 0.00 -2.15", "Si 2.64 -1.53 1.59", "O 2.67 -1.54 -0.01", "Si 2.63 -1.52 -1.63", "O 1.27 -2.21 2.17", "O 1.33 -2.31 -2.15"], "top_of_the_path": ["Ca 0.00 0.00 0.00", "Si 0.00 3.04 1.63", "O 0.00 2.87 0.00", "Si 0.00 3.04 -1.63", "Si 2.63 1.52 1.63", "O 2.49 1.44 0.00", "Si 2.63 1.52 -1.63", "O 1.32 2.29 2.18", "O 1.32 2.30 -2.18", "O 2.65 0.00 2.18", "O 2.65 0.00 -2.18", "O -1.33 2.29 2.18", "O -1.33 2.29 -2.18", "Si 0.00 -3.04 1.63", "O 0.00 -2.87 0.00", "Si 0.00 -3.04 -1.63", "O -1.32 -2.30 2.18", "O -1.32 -2.30 -2.18", "O -2.65 0.00 2.18", "O -2.65 0.00 -2.18", "Si 2.63 -1.51 1.63", "O 2.49 -1.43 0.00", "Si 2.63 -1.51 -1.63", "O 1.33 -2.29 2.18", "O 1.33 -2.29 -2.18"]}, "run_times": ["relaxation with r²SCAN+rVV10 in our DFT code (12 atoms): 12 s on 8 vCPUs (AMD EPYC).", "starting structures, relaxed by the learned potential PET-MAD-S 1.6 (84 atoms): 62 s on 4 vCPUs (AMD EPYC).", "r²SCAN+rVV10 relaxations in our DFT code, with searches for lower electronic states, 5 runs (84 to 85 atoms): 29 to 357 s each on 16 vCPUs (AMD EPYC, Intel Xeon).", "a search for resting places and paths, by the learned potential PET-MAD-S 1.6 (85 atoms): 428 s on 8 vCPUs (AMD EPYC).", "r²SCAN+rVV10 climbing elastic band in our DFT code, with a search for lower electronic states at its top (85 atoms): 841 s on 16 vCPUs (AMD EPYC).", "single points in our DFT code, with searches for lower electronic states, by r²SCAN+rVV10, rev-vdW-DF2, RPBE, 4 runs (1 to 85 atoms): 60 to 539 s each on 16 vCPUs (AMD EPYC, Intel Xeon).", "HSE06+rVV10 single point in our DFT code, started from r²SCAN+rVV10's, with searches for lower electronic states, 2 runs (85 atoms): 666 to 1,482 s each on 16 vCPUs (Intel Xeon).", "single points in our DFT code, with searches for lower electronic states, by r²SCAN+rVV10 (84 atoms): 61 s on 16 vCPUs (Intel Xeon).", "HSE06+rVV10 single point in our DFT code, started from r²SCAN+rVV10's, with searches for lower electronic states (1 atoms): 17 s on one H100.", "HSE06+rVV10 single point in our DFT code, started from r²SCAN+rVV10's, with searches for lower electronic states (84 atoms): 18 s on one H200.", "r²SCAN+rVV10 relaxation of the solid metal in our DFT code (1 atoms): 45 s on 8 vCPUs (AMD EPYC 9755)."]}